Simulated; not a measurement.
{"material": "amorphous SiO₂/largely crystalline HfO₂ with an oxide layer of 75% U and 25% B", "family": "dipole layers between amorphous silica and largely crystalline hafnia", "design": {"dopant": "U", "codopant": "B", "share": 25}, "added_cations_1e14_per_cm2": {"B": 1.81, "U": 5.44}, "method": "Learned potentials made this structure. NEP89 quenched the two films, and PET-MAD relaxed them, and then, with every mass set to 25 u, melted the middle of the stack at 5000 K, held it at 3200 K for 4.5 ps, cooled it to 1400 K in 9 ps and then to 100 K, and relaxed it. r²SCAN at 500 eV (PAW, Γ point, dipole correction) then relaxed it for up to 12 steps, towards 0.12 eV/Å. Atoms tagged 0 stayed where the potentials put them, and those tagged 2 moved as one body. The undoped stacks' and crystalline oxides' values were calculated beforehand in the DFT code, with the same PAW files. A threshold shift is the vacuum step of a blank, which is the same stack with a layer of HfO₂, less this stack's.", "check_against_measurements": "This method missed its check: for six elements, differences between mean shifts were 0.32 V off, where 0.25 was allowed and predicting no change gives 0.44. That supports a large change's direction, and not its size. The other quantities are unchecked. No measured shift was compared for B. No measured shift was compared for U.", "limits": "There is no silicon channel, gate metal or fixed charge, and the layer was put at the interface by hand. The potentials have no explicit long-range electrostatics. PET-MAD's energies favour large dipoles more than r²SCAN's do, so it probably exaggerates differences between layers. The slab's free faces can set its gap. The melt's height is fixed by an assumed volume for each oxide, which the added thickness mostly repeats.", "note": "This is one small glass. Its step scatters from glass to glass by 0.6 to 1.2 V, depending on the layer, so only the mean of many is a prediction. A state's shares are as the DFT code divides it among the atoms, and another division would give other shares.", "zero_of_the_shifts": "The blank only adds HfO₂ to HfO₂, which should shift nothing, yet its vacuum step lies 0.26 ± 0.05 V from that of the stack with no layer, for an unknown cause. So the zero of these shifts is unsure by about that much, and those from the blank were mostly more negative than the measured ones.", "threshold_shift_of_all_cells_V": {"mean": -0.336, "standard_error": 0.064, "cells": 117, "mean_from_the_stack_with_no_layer": -0.076}, "r2SCAN": {"vacuum_step_hafnia_less_silica_eV": -0.066, "slab_gap_eV": 1.083, "highest_filled_state_shares": {"O": 0.95, "Si": 0.0, "Hf": 0.04, "U": 0.0, "B": 0.0}, "lowest_empty_state_shares": {"O": 0.09, "Si": 0.0, "Hf": 0.0, "U": 0.91, "B": 0.0}, "threshold_shift_V": -1.519, "largest_force_left_eV_per_angstrom": 0.852, "dopants": {"B": {"effective_coordination_number": 2.97, "oxygen_bond_angstrom": 1.369, "share_of_its_oxygens_on_Si": 0.5, "share_of_its_oxygens_on_Hf": 0.33}, "U": {"effective_coordination_number": 4.1, "oxygen_bond_angstrom": 1.994, "share_of_its_oxygens_on_Si": 0.15, "share_of_its_oxygens_on_Hf": 0.62}}, "Si_O_Si_bridges": 43, "oxygens_on_one_Si": 10, "O_O_bonds": 0}, "structure_from_the_learned_potentials": {"cell_angstrom": [10.5, 10.5, 30.0], "elements": "O O Si O O O O Si O O O Si O O O Si O Si Si O O O O O O O Si O Si Si O O O Si O O Si O Si O Si O O O O Si O O Si O Si O O O O Si O O Si O O Si Si O O Si Si O Si Si O O O Hf O Hf O Hf Hf Hf Hf Hf O O O O O Hf O O O O O O O Hf O Hf O Hf O Hf O O Hf O Hf O Hf O O O Hf O O O O Hf O O O O O Hf O Hf Hf O O O Hf O Hf O O O O Hf O Hf O O O O O O U O O O O O U O O B U O O O O O U O O U B O U O O O O", "tags": "01110110011110011111010011011001010100000110011000001100011110110000110111122212122222121112121122212221112212111122212212121121121111112222212111111111111111111111111111111", "positions_angstrom": [[8.967, 6.445, 8.237], [4.914, 3.738, 14.615], [1.642, 3.045, 12.028], [5.316, 6.598, 9.855], [9.405, 0.626, 8.124], [6.978, 2.111, 8.787], [9.174, 4.867, 10.326], [9.169, 3.607, 6.368], [5.308, 5.463, 5.41], [1.51, 6.724, 13.079], [5.414, 3.202, 19.523], [4.689, 8.821, 12.683], [0.477, 7.95, 11.075], [7.286, 8.563, 8.001], [1.901, 3.538, 7.65], [9.265, 1.977, 11.95], [9.879, 8.666, 8.935], [2.029, 4.337, 9.08], [8.319, 1.188, 9.22], [2.28, 9.416, 9.444], [4.008, 9.13, 7.49], [3.602, 4.769, 9.231], [6.119, 5.39, 7.842], [0.86, 5.498, 8.911], [4.26, 10.222, 11.964], [4.991, 1.349, 13.765], [3.455, 10.267, 8.486], [9.158, 1.954, 10.329], [0.713, 9.06, 9.89], [6.698, 5.622, 6.29], [3.082, 10.198, 5.328], [7.243, 0.123, 9.974], [2.336, 0.606, 7.662], [5.343, 2.217, 15.076], [7.866, 4.524, 5.943], [8.393, 3.307, 12.359], [9.377, 0.523, 6.497], [7.292, 7.122, 5.935], [1.704, 3.716, 6.048], [3.676, 7.601, 5.195], [1.979, 0.696, 6.067], [0.336, 2.14, 12.282], [5.889, 8.072, 11.903], [3.804, 6.419, 7.374], [4.608, 0.813, 9.008], [0.543, 5.547, 13.565], [5.457, 1.87, 11.164], [8.884, 2.026, 6.044], [8.414, 7.812, 8.912], [9.402, 3.874, 7.954], [4.685, 5.792, 8.566], [0.396, 0.261, 5.919], [1.685, 3.561, 10.467], [1.421, 4.224, 13.154], [2.661, 4.949, 5.485], [9.754, 5.168, 8.858], [0.123, 4.007, 5.686], [7.079, 5.605, 11.75], [5.987, 1.217, 9.778], [9.964, 10.052, 18.785], [5.686, 4.188, 16.765], [7.172, 8.71, 6.367], [8.531, 4.829, 11.804], [2.996, 2.161, 12.233], [8.358, 9.813, 5.998], [4.127, 9.036, 5.874], [3.829, 6.07, 5.792], [2.122, 2.226, 5.491], [6.464, 6.91, 10.972], [4.384, 1.32, 12.286], [5.762, 9.239, 5.701], [0.133, 10.305, 10.815], [1.922, 4.132, 19.214], [3.659, 0.229, 17.47], [2.89, 1.846, 18.475], [3.852, 9.529, 23.271], [0.351, 5.648, 24.751], [2.099, 1.692, 24.374], [4.11, 8.538, 19.672], [7.348, 4.285, 23.281], [5.698, 5.184, 20.47], [2.101, 6.944, 24.379], [9.09, 5.695, 22.799], [7.352, 8.092, 24.805], [9.088, 0.444, 22.788], [0.35, 8.09, 24.801], [3.814, 9.68, 21.233], [0.35, 4.282, 23.276], [7.25, 9.915, 21.12], [0.547, 6.252, 19.251], [9.12, 6.296, 17.252], [5.603, 8.414, 22.99], [9.402, 4.07, 18.731], [2.099, 5.694, 22.795], [2.505, 7.427, 20.149], [0.634, 8.462, 19.247], [7.348, 2.84, 24.803], [7.35, 9.531, 23.271], [9.097, 3.168, 22.987], [9.206, 3.335, 20.531], [9.099, 8.414, 22.987], [0.349, 9.53, 23.272], [7.345, 0.398, 24.745], [0.299, 4.44, 21.24], [8.661, 6.972, 15.342], [0.472, 9.613, 21.134], [9.096, 1.694, 24.373], [5.598, 3.168, 22.989], [2.14, 0.743, 20.681], [5.602, 5.696, 22.797], [10.015, 3.8, 16.341], [2.359, 9.886, 19.099], [4.942, 7.845, 15.811], [3.419, 7.838, 12.582], [3.852, 0.395, 24.744], [2.102, 3.165, 22.984], [0.35, 2.838, 24.796], [9.145, 0.123, 20.527], [5.597, 0.445, 22.785], [3.851, 8.089, 24.801], [7.415, 4.357, 21.161], [2.1, 8.415, 22.987], [7.573, 9.247, 18.247], [5.602, 6.944, 24.384], [0.09, 1.713, 20.6], [1.056, 8.89, 15.703], [5.598, 1.69, 24.374], [2.158, 10.353, 16.263], [1.056, 7.812, 17.368], [0.342, 0.397, 24.744], [5.761, 0.994, 20.682], [9.125, 7.778, 19.793], [1.954, 5.516, 20.682], [3.816, 1.696, 20.977], [7.814, 2.118, 17.736], [6.864, 7.44, 16.296], [7.347, 5.648, 24.761], [9.099, 6.945, 24.383], [3.847, 2.837, 24.803], [3.85, 4.281, 23.278], [2.097, 0.442, 22.791], [7.83, 4.983, 15.325], [3.85, 5.647, 24.753], [3.813, 4.721, 21.143], [9.538, 0.921, 15.973], [9.605, 5.553, 12.784], [9.706, 9.183, 12.295], [9.369, 8.787, 15.917], [6.957, 2.096, 15.345], [5.665, 7.277, 20.075], [8.753, 0.601, 12.645], [2.238, 4.598, 16.818], [7.918, 3.714, 16.76], [4.472, 1.759, 16.381], [5.089, 10.496, 19.09], [2.536, 7.47, 13.544], [0.488, 5.17, 17.536], [5.165, 8.95, 14.206], [7.83, 1.764, 20.419], [2.665, 7.85, 14.87], [0.537, 9.416, 13.735], [4.318, 5.429, 18.677], [7.562, 7.415, 18.63], [4.199, 8.615, 17.505], [4.693, 5.949, 15.423], [3.77, 3.642, 18.331], [5.109, 4.685, 15.584], [8.616, 8.014, 13.468], [7.99, 0.142, 16.325], [7.837, 7.625, 10.391], [0.075, 6.064, 15.057], [7.102, 5.558, 18.797], [6.251, 10.135, 16.297]]}, "structure_after_r2SCAN": {"cell_angstrom": [10.5, 10.5, 30.0], "elements": "O O Si O O O O Si O O O Si O O O Si O Si Si O O O O O O O Si O Si Si O O O Si O O Si O Si O Si O O O O Si O O Si O Si O O O O Si O O Si O O Si Si O O Si Si O Si Si O O O Hf O Hf O Hf Hf Hf Hf Hf O O O O O Hf O O O O O O O Hf O Hf O Hf O Hf O O Hf O Hf O Hf O O O Hf O O O O Hf O O O O O Hf O Hf Hf O O O Hf O Hf O O O O Hf O Hf O O O O O O U O O O O O U O O B U O O O O O U O O U B O U O O O O", "tags": "01110110011110011111010011011001010100000110011000001100011110110000110111122212122222121112121122212221112212111122212212121121121111112222212111111111111111111111111111111", "positions_angstrom": [[8.967, 6.445, 8.237], [5.088, 3.918, 14.596], [1.72, 3.147, 12.068], [5.32, 6.618, 9.849], [9.405, 0.626, 8.124], [7.02, 2.138, 8.662], [9.156, 4.905, 10.312], [9.169, 3.607, 6.368], [5.308, 5.463, 5.41], [1.623, 6.822, 13.119], [5.527, 3.752, 19.607], [4.72, 9.032, 12.676], [0.466, 8.009, 11.079], [7.286, 8.563, 8.001], [1.901, 3.538, 7.65], [9.362, 2.09, 11.918], [9.886, 8.656, 8.914], [2.037, 4.345, 9.079], [8.346, 1.256, 9.203], [2.28, 9.421, 9.437], [4.008, 9.13, 7.49], [3.61, 4.769, 9.218], [6.119, 5.39, 7.842], [0.86, 5.498, 8.911], [4.434, 10.47, 11.958], [5.512, 1.7, 13.505], [3.455, 10.267, 8.486], [9.17, 2.058, 10.302], [0.714, 9.077, 9.859], [6.698, 5.622, 6.29], [3.082, 10.198, 5.328], [7.256, 0.226, 9.981], [2.336, 0.606, 7.662], [5.765, 2.441, 14.905], [7.866, 4.524, 5.943], [8.518, 3.416, 12.374], [9.377, 0.523, 6.497], [7.292, 7.122, 5.935], [1.704, 3.716, 6.048], [3.676, 7.601, 5.195], [1.979, 0.696, 6.067], [0.444, 2.178, 12.241], [5.838, 8.141, 11.892], [3.804, 6.419, 7.374], [4.608, 0.813, 9.008], [0.564, 5.709, 13.554], [5.475, 2.132, 10.963], [8.884, 2.026, 6.044], [8.414, 7.812, 8.912], [9.402, 3.874, 7.954], [4.685, 5.792, 8.566], [0.396, 0.261, 5.919], [1.724, 3.594, 10.48], [1.389, 4.339, 13.146], [2.661, 4.949, 5.485], [9.754, 5.168, 8.858], [0.123, 4.007, 5.686], [7.099, 5.686, 11.765], [6.003, 1.309, 9.68], [9.829, 10.689, 18.578], [5.561, 4.426, 16.822], [7.172, 8.71, 6.367], [8.571, 4.939, 11.808], [3.139, 2.355, 12.321], [8.358, 9.813, 5.998], [4.127, 9.036, 5.874], [3.829, 6.07, 5.792], [2.122, 2.226, 5.491], [6.439, 6.973, 10.987], [4.577, 1.581, 12.223], [5.762, 9.239, 5.701], [0.077, 10.353, 10.721], [1.865, 4.606, 19.201], [3.86, 0.674, 17.261], [3.12, 2.522, 17.816], [3.843, 10.175, 23.207], [0.342, 6.293, 24.687], [2.09, 2.338, 24.31], [4.147, 9.164, 19.629], [7.339, 4.931, 23.217], [5.713, 5.78, 20.493], [2.092, 7.59, 24.315], [9.081, 6.341, 22.735], [7.343, 8.738, 24.742], [9.079, 1.09, 22.724], [0.341, 8.736, 24.738], [3.901, 10.384, 21.151], [0.341, 4.927, 23.212], [7.241, 10.457, 21.044], [0.647, 6.815, 19.137], [9.166, 6.762, 17.253], [5.594, 9.06, 22.926], [9.377, 4.615, 18.759], [2.09, 6.34, 22.732], [2.507, 8.067, 20.109], [0.705, 9.003, 19.152], [7.338, 3.486, 24.74], [7.34, 10.176, 23.207], [9.088, 3.814, 22.923], [9.176, 3.886, 20.588], [9.09, 9.06, 22.923], [0.34, 10.176, 23.209], [7.335, 1.044, 24.681], [0.296, 5.054, 21.172], [8.668, 7.274, 15.353], [0.43, 10.204, 21.008], [9.087, 2.34, 24.309], [5.589, 3.814, 22.926], [1.988, 1.298, 20.62], [5.592, 6.342, 22.734], [9.994, 4.095, 16.422], [2.357, 10.527, 18.998], [4.849, 8.064, 15.772], [3.348, 8.194, 12.56], [3.842, 1.041, 24.68], [2.092, 3.811, 22.92], [0.341, 3.484, 24.733], [9.046, 0.653, 20.466], [5.588, 1.091, 22.722], [3.841, 8.735, 24.738], [7.441, 4.98, 21.128], [2.091, 9.061, 22.923], [7.483, 9.704, 18.146], [5.592, 7.59, 24.32], [0.072, 2.274, 20.524], [1.16, 9.444, 15.569], [5.589, 2.336, 24.31], [2.563, 10.737, 15.893], [1.166, 8.534, 17.302], [0.333, 1.043, 24.68], [5.641, 1.626, 20.591], [9.187, 8.378, 19.6], [1.96, 6.102, 20.622], [3.633, 2.38, 20.537], [8.038, 2.467, 17.756], [6.834, 7.753, 16.3], [7.338, 6.294, 24.697], [9.09, 7.591, 24.319], [3.838, 3.483, 24.74], [3.841, 4.927, 23.214], [2.088, 1.088, 22.727], [7.755, 5.348, 15.405], [3.841, 6.293, 24.689], [3.803, 5.287, 21.091], [10.45, 0.874, 16.0], [9.664, 5.742, 12.693], [9.628, 9.269, 12.198], [9.5, 9.039, 15.833], [7.341, 2.65, 15.299], [5.677, 7.844, 19.998], [8.837, 0.708, 12.606], [2.243, 5.152, 16.828], [7.898, 4.088, 16.835], [5.039, 1.634, 16.083], [5.134, 11.062, 18.998], [2.541, 7.711, 13.548], [0.492, 5.512, 17.563], [5.206, 9.158, 14.197], [7.818, 2.33, 20.414], [2.684, 8.118, 14.873], [0.511, 9.466, 13.563], [4.268, 5.962, 18.735], [7.54, 7.886, 18.549], [4.358, 9.055, 17.465], [4.706, 6.148, 15.365], [3.804, 4.165, 18.411], [5.113, 4.875, 15.562], [8.57, 8.198, 13.427], [8.717, 0.47, 16.566], [7.822, 7.689, 10.397], [0.013, 6.247, 15.01], [7.055, 6.041, 18.756], [7.147, 10.506, 15.798]]}, "run_times": ["melt and quench of 2 cells with the learned potential PET-MAD, 64 runs (173 atoms): 2,401 to 6,276 s each on 4 vCPUs (AMD EPYC, Intel Xeon).", "r²SCAN relaxation, 126 runs (173 atoms): 574 to 7,458 s each on 16 vCPUs (AMD EPYC, Intel Xeon).", "HSE06 single point, 4 runs (173 atoms): 693 to 2,666 s each on 16 vCPUs (AMD EPYC, Intel Xeon)."]}